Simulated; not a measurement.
{"formula": "La3Co3Ga", "space_group": "Cmcm", "property": "magnetic ground state among collinear orders", "method": {"name": "r²SCAN", "program": "dft", "known_error": "On metals of V to Ni other than oxides and halides in our tests, it told rightly whether a magnet has a net moment or is an antiferromagnet in 82 of 96, made strong magnets' net moments 14% too large on average, and gave moments to 13 of 22 that have no magnetic order. Its competing phases and elements may have used any of our builds. Put on one zero, their energies agreed within 0.13 meV per atom in nine of ten, but about one magnetic run in fifty ended in another state."}, "notes": ["The moments are spins alone, and a site's is that within a sphere whose radius is about 0.4 of its atom's shortest bond.", "A label such as La1 counts that element's sites, in the structure's order.", "r²SCAN puts the magnetic metals Cr, Fe and Co too low in energy beside many of their compounds, so one that has been made can seem unstable, most of all where that element is among its competing phases.", "Plain r²SCAN's moments in the antiferromagnetic metals that we tested were about right where the measured ones are large, but 1 to 2 μB too high where those are about 2 μB or less. Plain r²SCAN also gives moments, small or large, to many metals that have no magnetic order."], "caution": "Some of these results are doubtful; see the notes after them.", "structure": {"cell": {"a": 4.349, "b": 10.949, "c": 12.86}, "sites": [["La", "4c", 0, 0.027, 0.25], ["La", "8f", 0, 0.2618, 0.6067], ["Co", "4c", 0, 0.3569, 0.25], ["Co", "8f", 0, 0.439, 0.0833], ["Ga", "4a", 0, 0, 0]], "relaxed_in": "r²SCAN", "starting_structure": "a guess, made by putting other elements into another crystal's structure, and relaxing or resizing it with learned potentials"}, "values": {"magnetic_order": "antiferromagnetic", "kind_of_order_is_decided_in_this_method": true, "net_moment_μB_per_formula_unit": 0.0, "site_moments_μB": {"La1": [0.08, -0.08], "La2": [0.18, -0.18], "Co1": [1.51, -1.51], "Co2": [1.55, -1.55]}, "list_of_orders": [{"order": "the ground state's order (spins opposed in none of the Co2–Co2 pairs at 2.57 Å, none of the Co1–Co1 pairs at 4.32 Å, all of the Co2–Co2 pairs at 5.01 Å and none at 5.03 Å)", "energy_meV_per_magnetic_atom": -27}, {"order": "spins opposed in none of the Co2–Co2 pairs at 2.57 Å, all of the Co1–Co1 pairs at 4.32 Å, half of the Co2–Co2 pairs at 5.01 Å and all at 5.03 Å", "energy_meV_per_magnetic_atom": -3.5}, {"order": "parallel spins", "energy_meV_per_magnetic_atom": 0}]}, "ground_state": {"method": "r²SCAN", "program": "dft", "energy_above_hull_meV_per_atom": 87}, "notes_on_the_results": {"notes": ["By their coarse meshes of k-points, the list's energies can be several meV off.", "Spins are parallel out to 5.03 Å, and opposed in all of the Co2–Co2 pairs at 5.14 Å and in all of the Co1–Co2 pairs at 5.50 Å. The spins form alternating (100) layers, 2.2 Å apart.", "This is the lowest state found from 21 collinear starts. The list's distances and energies, per Co, are from rougher runs with fewer k-points, on the structure relaxed from parallel spins. With the two compared states relaxed and with the full k-points, this state lies 34 meV per Co below parallel spins. The list leaves out further states, from +24 up."]}}